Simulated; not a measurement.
{"formula": "CsPbF3", "space_group": "R3c", "property": "spontaneous polarisation and its reversal", "method": {"name": "r²SCAN, by the Berry phase along a path from a relaxed non-polar structure, at 0 K", "program": "The DFT code, with our own scripts for that structure, the path, the branch and the barrier", "known_error": "In our tests on 22 ferroelectric phases, the polarisation at 0 K was typically 28% from the one measured at finite temperature and usually too high, by half or more in all five with barriers under 5 meV per atom. At worst it was 6.6 times the measured one in SrBi₂Ta₂O₉ and 3.5 times in Sn₂P₂S₆, or 1.9 and 2.3 times other published values, which we took up only after seeing those misses. No measurement tests the barrier or the field."}, "notes": ["The polarisation is the change from the reference, a non-polar structure halfway to the reversed crystal, on the one branch that the Berry phase follows over 5 points of a path from there to the crystal, which are interpolated and not relaxed. It is the charge that this route carries, and one that moves other atoms, or turns whole molecules, can give another size or the opposite sign.", "The reference was relaxed with its symmetry held, and is given with its own axes, origin and order of sites.", "The reference is the top of the path. Another route could be easier.", "The ideal field comes from the path's steepest slope of the energy against the polarisation, with the whole crystal turning over at once. Real crystals switch at far lower fields, by moving the walls between domains, if they don't break down first.", "Where a cation has a lone pair, as Pb, Bi and Sn can, r²SCAN can greatly overstate the polar distortion, as it did in PbTiO₃ and Sn₂P₂S₆.", "The values leave out spin–orbit coupling.", "The remaining notes are on the crystal's structure and ground state.", "Without spin–orbit coupling, the gap in r²SCAN of a halide of Tl or Pb is typically about 10% too narrow.", "With spin–orbit coupling a gap in r²SCAN is usually too narrow, so it needn't be nearer the real one than the gap without."], "caution": "Some of these results are doubtful; see the notes after them.", "values": {"spontaneous_polarisation_μC_per_cm2": 2.2, "switching_barrier_upper_bound_meV_per_atom": 4.8, "polar_well_depth_upper_bound_meV_per_atom": 4.8, "ideal_switching_field_upper_bound_MV_per_cm": 24.5, "its_components_along_the_axes_μC_per_cm2": {"c": 2.2}, "quanta_between_branches_μC_per_cm2": {"c": 116}, "shifts_along_the_polarisation_Å": {"Cs": -0.13, "Pb": -0.14, "F": 0.0}, "reference_band_gap_eV": 3.26, "reference_energy_above_the_crystal_meV_per_atom": 4.8, "reference_structure": {"space_group": "R-3c", "cell": {"a": 6.851, "c": 16.436}, "sites": [["Cs", "6a", 0, 0, 0.25], ["Pb", "6b", 0, 0, 0], ["F", "18e", 0.4465, 0, 0.25]]}}, "structure": {"cell": {"a": 6.911, "c": 16.019}, "sites": [["Cs", "6a", 0, 0, 0], ["Pb", "6a", 0, 0, 0.2495], ["F", "18b", 0.04, 0.4622, 0.008]], "relaxed_in": "r²SCAN", "starting_structure": "a measured one from the Crystallography Open Database"}, "ground_state": {"method": "r²SCAN", "program": "dft", "energy_above_hull_meV_per_atom": 0, "magnetic_order": "none"}, "notes_on_the_results": {"notes": ["The shifts of the crystal's sites run from the reference to the crystal, and are measured from the mean of the F atoms. The largest shift in any direction is 0.24 Å, of F.", "The path has a gap at every point that was calculated.", "Another reference, in space group Pm-3m, lies 10.0 meV per atom above the crystal. Its unrelaxed path's barrier is 10.0 meV per atom. It gives the same polarisation.", "The search went on to far references, which take a large shear, or a shift of over 1.2 Å for some atom or 0.56 Å as a root mean square. Their paths' values are printed only for comparison, since a real crystal may well not switch by so long a route.", "A far one, in space group R-3c, lies 270 meV per atom above the crystal. Its unrelaxed path's barrier is 270 meV per atom, and it carries 55.9 μC/cm²."]}, "run_times": {"this_property": ["r²SCAN relaxation, 5 runs (10 atoms, 50 k-points): from 8 s (2 steps) to 15 s (8 steps) on 4 vCPUs (AMD EPYC), summing to 53 s.", "r²SCAN relaxation (10 atoms, 6×6×6 k-mesh, 2 steps): 7 s on 16 vCPUs (AMD EPYC).", "r²SCAN single point, 3 runs: from 9 s (5 atoms, 500 k-points) to 13 s (10 atoms, 175 k-points) on 4 vCPUs (AMD EPYC), summing to 34 s.", "r²SCAN single point with band energies, 6 runs: from 8 s (5 atoms, 108 k-points, bands at 69 k-points) to 13 s (10 atoms, 50 k-points, bands at 15 k-points) on 4 vCPUs (AMD EPYC), summing to 61 s.", "r²SCAN single point with Berry-phase polarisation, 19 runs (10 atoms, 4×4×4 k-mesh): 14 to 33 s each on 4 vCPUs, summing to 7.1 min.", "Together these used 40 vCPU-minutes."]}}